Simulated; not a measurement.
{"property": "adsorption energy", "adsorbate": "SnBr4", "adsorbate_name": "tin tetrabromide", "adsorbate_formula": "Br4Sn", "surface": "bare Cu(111)", "series": ["Adsorption of compounds of Sn on bare Cu(111), changing the ligands", "Adsorption of the compounds MBr4 on bare Cu(111), changing the central atom M", "Adsorption of SnBr4 on the metals, nitrides and oxides that meet in selective deposition, changing the surface"], "definition": "The energy of the slab with one adsorbate, less those of the relaxed clean slab and the free adsorbate, so that a negative one means binding. It has no zero-point, thermal or spin–orbit term.", "method": "Plane-wave PAW DFT in our DFT code, with a dipole correction and Gaussian smearing of 0.2 eV, extrapolated to none. r²SCAN+rVV10 relaxed the slabs at a cutoff of 570 eV with a shifted 2×2 mesh, and their energies are single points with a shifted 4×4 mesh. rev-vdW-DF2 and vdW-DF2 each relaxed the lowest structure and its references again, with no search of its own (so a looser form may be lower in it) and with the slab scaled to its own lattice, at 510 eV (570 for vdW-DF2). VASP 6.6.1 repeated the main single points at 600 eV, from two starts of the spins and with a free moment. Its slabs had real-space projectors, and each of their starts began with a rough run in RPBE. The free adsorbate is in a box, at Γ with 0.01 eV of smearing. Our DFT code's cutoffs are the middle of a smooth edge, and its single points have its search for lower electronic states. The slab's runs have no spin.", "slab": "The slab was cut from the bulk crystal, with 4 atomic layers. The lowest 2 are held at the bulk's places. Its cell has 64 Cu, and one adsorbate on one side, which is 1.14 per nm².", "search": "The learned potential PET-MAD with D3 and another learned potential proposed poses from 208 starts and 48 further moves. DFT took a few steps in 13 trials, and went on to relax 7. The search was for the whole molecule, and didn't look for its reactions, whose products may lie much lower. Starts were put in contact, so a barrier may lie between the gas and a structure here.", "known_errors": "Against 21 measured energies of atoms, CH₃, CO and NO on late transition metals, most at a higher coverage than ours, r²SCAN+rVV10 failed our check. It missed them by 0.55 eV on average (23% of their mean), always binding too strongly, and changes between like cases by 0.14 eV (38%). The other methods' errors in the energies were 20% in rev-vdW-DF2, 8% in vdW-DF2 and 8% in RPBE. For CO and NO alone r²SCAN+rVV10's error was 51%, and it put CO on another site on 4 of 5 metals where it is measured on top. None of those adsorbates had Br or Sn. Against the RPA on its own structures, on Cu, Ru, Mo and TiN, r²SCAN+rVV10 bound molecules more strongly by 0.42 eV on average (44%, in 38 cases), and atoms and radicals by 0.45 eV (12%, in 17). rev-vdW-DF2 did so by 21% and 13%. In 70 random cases, two searches that were at least as thorough as this one differed by over 0.05 eV in five (by up to 1.2 eV, or about 50%), and in a sixth only one of them found a minimum with the molecule whole. So a lower structure is missed in a few per cent or more. In 25 cases, 1.3 to 2 times the area moved the energy by 0.02 eV on average (1%), and 0.19 at most. On ten metallic faces two more held layers moved CO's and O's energies by 0.06 eV on average (2%), and by 0.13 at most.", "outcome": "No start stayed whole when DFT relaxed it, even one that began with no bond to the surface, so there is no value for the whole adsorbate. The rest is for the lowest product of those starts or of the same at other sites, which needn't be the lowest that there is.", "energy_of_that_product_eV": {"r²SCAN+rVV10": -4.36, "rev-vdW-DF2": -3.78, "vdW-DF2": -2.65, "r²SCAN+rVV10 in VASP": -4.36}, "agreement": "The 3 functionals agree on the sign. They span 1.71 eV, or 39% of r²SCAN+rVV10's value.", "in_r²SCAN+rVV10": {"geometry": {"about": "A bond here is a distance within 0.4 Å of the sum of two covalent radii, or 0.3 Å with H.", "binding": "It is split into Br2Sn (bonded to the surface's Cu) and 2 × Br (bonded to the surface's Cu). Within the adsorbate 2 Br–Sn bonds opened.", "bonds_to_the_surface": {"adsorbate Sn (which had bonds to 4 Br) to surface Cu": {"ang": [2.6, 2.8, 2.9], "bond_index_ICOBI": [0.37, 0.22, 0.17]}, "adsorbate Br (which had bonds to 1 Sn) to surface Cu": {"ang": [2.49, 2.53, 2.53, 2.55, 2.57, 2.57, 2.58, 2.62, 2.65, 2.67, 2.67, 2.73], "bond_index_ICOBI": [0.17, 0.15, 0.15, 0.15, 0.14, 0.14, 0.13, 0.13, 0.09, 0.11, 0.09, 0.09]}}, "height_of_its_lowest_Br_over_the_outermost_Cu_ang": 2.07, "its_most_changed_bonds_free_and_adsorbed_ang": {"Br–Sn": [[2.45, 2.92], [2.45, 2.912]]}, "largest_move_in_the_slab_but_for_H_ang": {"Cu": 0.06}, "shortest_distance_to_its_periodic_images_ang": 3.89}, "rVV10's_term_within_the_whole_eV": -0.96, "bader_charges_e": {"net_on_the_adsorbate's_atoms": -1.15, "at_its_closest_bonds_before_and_after": {"adsorbate Sn (which had bonds to 4 Br)": [1.76, 0.76], "adsorbate Br (which had bonds to 1 Sn)": [-0.44, -0.47], "surface Cu": [-0.03, -0.13]}}, "dipole_of_the_free_adsorbate_debye": 0.01, "work_function_clean_and_covered_eV": [4.93, 4.72], "d_band_centre_of_the_clean_site_from_the_fermi_level_eV": {"Cu": -2.6}, "other_relaxed_structures": [{"binding": "It is split into Br2Sn (bonded to the surface's Cu) and 2 × Br (bonded to the surface's Cu). Within the adsorbate 2 Br–Sn bonds opened.", "energy_from_the_same_zero_eV": -4.26}], "structure": {"about": "In Å, from the slab's nearest atom, with z along the outward normal.", "cell_ang": [[10.07, 0.0, 0.0], [-5.035, 8.721, 0.0], [0.0, 0.0, 27.0]], "adsorbate": ["Sn 3.39 3.67 2.28", "Br 3.64 0.77 2.20", "Br 6.30 3.58 2.20", "Br 0.02 -1.40 2.06", "Br 0.05 2.86 2.10"], "nearest_atoms_of_the_slab": ["Cu 0.00 0.00 0.00", "Cu 1.27 2.19 -0.01", "Cu -1.28 -2.19 0.04", "Cu 1.29 -2.18 -0.01", "Cu 0.02 4.39 0.03", "Cu -1.25 2.16 -0.01", "Cu 2.54 -0.02 0.00", "Cu 2.53 4.38 -0.07", "Cu 6.32 2.16 0.00", "Cu 3.78 2.17 -0.04", "Cu 7.57 4.38 -0.01", "Cu 5.02 4.34 -0.02", "Cu 5.06 -0.03 0.00", "Cu -2.52 -0.01 -0.05", "Cu 3.80 -2.19 -0.05"]}}, "as_the_other_functionals_relaxed_it": {"rev-vdW-DF2": {"lattice_longer_by_percent": 1.3, "bond_from_its_Sn_to_Cu_ang": 2.65}, "vdW-DF2": {"lattice_longer_by_percent": 5.4, "bond_from_its_Br_to_Cu_ang": 2.6}}, "orbital_levels_from_the_vacuum_eV": {"about": "An empty level within 1.2 eV of the vacuum is left out.", "r²SCAN+rVV10": {"free_adsorbate": {"highest_filled": -7.92, "lowest_empty": -4.1}}}, "runs_below": "They are those on the slab with its adsorbate, and any that ran out of memory. The references' had like inputs, and are left out with their warnings. The first steps were stopped after six on purpose, which our DFT code can call a failure.", "run_times": ["relaxations with a learned potential, and not DFT (69 atoms): 29 s on one shared H100.", "search for poses with the learned potential PET-MAD-S 1.6.0 and D3 (69 atoms): 798 s on 16 vCPUs (Intel Xeon).", "r²SCAN+rVV10 first steps from several poses in our DFT code, 5 runs (69 atoms): 179 to 599 s each on 8 vCPUs (AMD EPYC, Intel Xeon).", "r²SCAN+rVV10 relaxation in our DFT code, 5 runs (69 atoms): 90 to 1,157 s each on 8 vCPUs (AMD EPYC, Intel Xeon).", "r²SCAN+rVV10 single point in our DFT code, 2 runs (69 atoms): 352 to 971 s each on 16 vCPUs (AMD EPYC).", "rev-vdW-DF2 relaxation in our DFT code (69 atoms): 160 s on 8 vCPUs (AMD EPYC).", "rev-vdW-DF2 single point in our DFT code (69 atoms): 88 s on 16 vCPUs (AMD EPYC).", "vdW-DF2 relaxation in our DFT code (69 atoms): 422 s on 8 vCPUs (AMD EPYC).", "vdW-DF2 single point in our DFT code (69 atoms): 95 s on 16 vCPUs (AMD EPYC)."]}